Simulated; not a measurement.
{"film": "amorphous In–Zn oxide (In:Zn = 1:2)", "defect": "one H in an oxygen vacancy", "series": "Single H atoms in oxygen vacancies in amorphous In–Zn oxide (In:Zn = 1:2), from site to site", "method": "Plane-wave PAW DFT in our DFT code, at the one k-point (¼, ¼, ¼) and at the film's own fixed lattice. r²SCAN found the structures, with the middle of a smooth cutoff at 330 eV in the searches and then at 540 eV. HSE06, DD-PBE0 and HISS are single points at those structures, at 510 eV. DD-PBE0 has 1/ε∞ = 0.249 of exact exchange, by the film's calculated ε∞, and HISS is a double range-separated hybrid. An even number of electrons was relaxed without spin, and then tested for a lower magnetic state in r²SCAN, but in the hybrids only at saddles with a narrow gap. \"HSE06, relaxed\" is no single point, but has each structure converged again in HSE06. At each charge DFT relaxed starting structures about the site, and for a full shell that stayed there a learned potential proposed more. The lowest form at the site was taken, which needn't be the lowest in the cell. Where hops were searched, it then settled, step by step, into any lower minimum that it reaches with its electrons kept, either over less than 0.2 eV or, if that minimum is no hop away, by a way no higher than its lowest hop. Values are for the settled form unless they say otherwise. Only forms with the H on metal were searched, and a hydroxyl beside trapped electrons may lie lower. Further electrons count as the defect's if a metal within 4.2 Å of the H has a good share of them, so their trap may be a new bond beside it. Some starts at −1 moved metals or an O by 1 to 3 Å to make room for one, and how fast such a form arises is unknown. The learned potential followed up only the first round of those starts, and only where that gave a new or lower form. A formation energy has the Fermi level at the conduction edge, counts O from ½O₂ and H from ½H₂ at rest, and has Kumagai and Oba's correction for a charge's images. A level (q/q′) is the Fermi level at which those charges tie. Levels are counted from the same method's conduction edge in the perfect cell, with its atoms at rest, so a negative one is in the gap and a positive one in the band. That edge is at Γ, from a 2×2×2 mesh. Electrons that spread over more than a quarter of the atoms are the band's, and give no value. Atoms' shares and charges, lengths and harmonic wavenumbers are r²SCAN's. A free energy adds the ideal gas and three modes for each atom that comes or goes, and no other change in the film's vibrations or edges. To see whether the glass itself had relaxed, each full shell's form was undone, with any missing O put back in the best of up to 25 holes. A form one hop away wasn't, and may include such a gain. It's the end of one of the lowest few hops, and others may end lower. In, Ga and Zn count as bonded to O within 2.65, 2.35 and 2.5 Å, and to H within 2.45, 2.2 and 2.25. A bond to O is broken or made if it passes that by 0.15 Å on both sides. Coordinates are in Å from the O, the vacant site, the H or the middle of two H.", "film's_making": "The film is modelled by 7 cubic, periodic and stoichiometric cells of 156 atoms, with no surface and no hydrogen of their own. A learned potential cooled each from a melt, at 10 K/ps from 1,900 to 700 K, at no pressure. 1 more of this film's cells was dropped for beginning to crystallise. r²SCAN relaxed the cells to zero pressure, though a cube keeps a shear stress of about 1 GPa, and aged them: it put a vacancy (neutral, and +2) or a proton at each O, or a hydride beside each metal atom, relaxed, undid that and relaxed again, and kept any form that was over 0.04 eV lower with no O–O or metal–metal bond. A wider search can still find lower ones. A sputtered or ALD film isn't made so, and its structure may differ.", "known_errors": "At 34 sites r²SCAN's search was repeated with twice the effort and another seed. Of their 60 forms, 49 kept their energy within 0.05 eV. Seven came out lower, by up to 0.4 eV (about 30% of r²SCAN's gap), and four higher, by up to 0.75. Forms in five compositions were relaxed again in cells eight times as large, in r²SCAN at the lower cutoff and with no new search. Some bare vacancies then gave their electrons to the band, and fell by 0.4 to 1.5 eV (30% of r²SCAN's gap or more), so the small cell can hold forms that a film wouldn't. They were all three neutral ones whose filled level lay within 0.3 eV of the conduction edge, three of 13 from there to 0.7, and seven of nine at +1 within 0.6, but none of 13 deeper forms. With electrons kept at the defect, 39 levels moved by 0.05 eV (root mean square; 4% of that gap), and 81 formation energies by 0.06, but 20 others, in which more than five atoms move over 0.5 Å, by 0.18 (15%). At the same structures, 16 r²SCAN levels differed in VASP by 0.04 eV, and 40 formation energies by 0.07 (root mean squares; 3 and 5% of the gap). From each method's conduction edge, 29 levels lay on average 0.57 eV higher in r²SCAN than in the RPA with G₀W₀'s edge, and 0.40 higher in HSE06 (19 and 14% of G₀W₀'s gap). DD-PBE0's and HISS's differed from the RPA's by 2 and 5% of it (root mean squares), though their gaps are 17% wider. Those tests were made before starts that rearrange the film were added at −1. With about twice the starts, that form's energy then stayed within 0.05 eV at 11 of 16 sites, fell at two, by up to 0.7 eV (about half of r²SCAN's gap), and rose at three, by up to 0.5. In cells eight times as large, 20 forms with two electrons trapped beside one H were relaxed again too. Five of the nine whose filled level lay over r²SCAN's conduction edge or within 0.3 eV of it gave them to the band, but none of 11 deeper ones. With their electrons kept, their levels moved by 0.05 eV (root mean square; 3% of r²SCAN's gap). ", "lab_check": "We found no measured thermodynamic level or formation energy of this defect in an amorphous film, so those and their trends with composition are unchecked. In crystalline ZnO, r²SCAN makes H on an O site a shallow donor, as is observed. Five of hydrogen's harmonic wavenumbers in crystalline ZnO and In₂O₃ were 5.3% from measured ones in r²SCAN (root mean square, with the stretches' anharmonicity taken out), which just misses our bar of 5%. This defect's two were 8% low and 5% high. HSE06's gap of amorphous InGaZnO₄ is 21% under measured ones, and DD-PBE0's and HISS's are 8 to 9% over.", "cell": {"atoms": "In24 Zn48 O84", "side_Å": 12.53, "film's_density_g/cm³": 6.17}, "site": "cell 2, site 94 (InZn3), an O that was chosen at random, apart from its cell's others", "that_O_in_the_perfect_film": {"its_metals_(and_how_many_O_each_has)": "Zn at 1.89 Å (4 O), Zn at 2.01 Å (4 O), In at 2.12 Å (6 O), Zn at 2.17 Å (4 O)", "Bader_charge_e": -1.28, "electron's_potential_energy_over_the_mean_at_O_eV": -0.0, "atoms_within_3.5_Å_xyz": "O 0.00 0.00 0.00; Zn 0.19 1.05 -1.56; Zn 1.28 -1.32 -0.82; In -1.80 -0.70 0.87; Zn -0.22 1.80 1.20; O 0.15 2.79 -0.44; O -0.65 -1.73 2.36; O -2.19 1.50 1.39; O 2.09 -2.00 0.83; O -1.65 -2.71 -0.18; O 2.64 -0.22 -1.84; O -1.60 1.47 -2.47; O 0.52 -2.52 -2.24"}, "cell's_gap_eV": {"r²SCAN": 0.82, "HSE06": 1.93, "DD-PBE0": 2.61, "HISS": 2.83, "HSE06, relaxed": 2.02}, "calculated_static_permittivity_in_the_correction": 14.1, "charges": [{"charge": "+1", "starting_structures": "27", "hydrogen_is": "H on metal", "hydrogen": [{"nearest_O_Å": 2.764, "its_metals": "Zn at 1.61 Å (3 O), Zn at 1.76 Å (3 O)", "Bader_charge_e": -0.42}], "from_the_chosen_site_Å": 0.64, "film's_change": {"furthest_move": "Zn by 0.96 Å", "move_over_0.5_Å": "5 Zn and 5 O", "bonds_broken": "3 In–O and 7 Zn–O", "bonds_made": "2 In–O and 6 Zn–O"}, "atoms_within_3.5_Å_xyz": "H 0.00 0.00 0.00; Zn 0.06 1.33 -0.90; Zn 1.25 -1.08 -0.60; In -2.15 -0.21 1.37; O 1.98 -1.51 1.19; O -1.86 -2.03 0.29; O -0.69 -1.11 2.70; O 0.36 -2.30 -1.89; O 0.06 3.03 0.16; O 2.69 0.03 -1.43; O -1.69 1.72 -1.87; O 0.76 1.50 -2.70; O -2.19 1.81 1.48; Zn -1.37 -1.73 -2.54", "H's_wavenumbers_cm⁻¹": [1587, 1057, 500], "formation_energy_eV": {"r²SCAN": 2.29, "HSE06": 2.28, "DD-PBE0": 2.58, "HISS": 2.8, "HSE06, relaxed": 2.31}, "of_which_the_images'_correction_in_r²SCAN_eV": 0.03, "to_add_for_a_free_energy_eV": {"note": "Those two gases can't be in equilibrium together. In H₂, water sets a far lower potential for O, which wasn't calculated."}}, {"charge": "0", "starting_structures": "5, of which 5 gave electrons to the conduction band", "no_form": "r²SCAN found none here, and the hybrids weren't tried."}, {"charge": "−1", "starting_structures": "72, of which 59 gave electrons to the conduction band, 3 went to another place or bonding and 1 trapped their charge elsewhere in the film", "hydrogen_is": "H on metal", "hydrogen": [{"nearest_O_Å": 2.645, "its_metals": "Zn at 1.60 Å (3 O), Zn at 1.69 Å (3 O)", "Bader_charge_e": -0.45}], "trapped_electrons": {"of_the_highest_filled_level": "In with 4 O has 22% (and gains 0.81 e), Zn with 3 O has 11% (and gains 0.21 e)", "closest_of_those_metals": "In–Zn at 2.69 Å, against 2.97 in the perfect film"}, "from_the_chosen_site_Å": 1.23, "film's_change": {"furthest_move": "Zn by 0.82 Å", "move_over_0.5_Å": "2 Zn and 4 O", "bonds_broken": "3 In–O and 2 Zn–O", "bonds_made": "2 In–O and 4 Zn–O"}, "atoms_within_3.5_Å_xyz": "H 0.00 0.00 0.00; Zn 0.17 1.46 -0.62; Zn 1.43 -0.89 -0.14; In -1.72 -0.02 1.90; O 0.55 -2.17 -1.41; O -1.73 -1.98 0.86; Zn -1.25 -1.63 -1.94; O 2.68 0.42 -0.95; O -1.66 1.96 -1.40; O 2.02 -1.34 1.72; O 0.11 3.03 0.63; O 0.75 1.84 -2.44; Zn -0.57 2.35 2.43", "H's_wavenumbers_cm⁻¹": [1667, 1192, 443], "trapped_electrons'_Kohn–Sham_level_eV": {"r²SCAN": 0.41, "HSE06": -0.06, "DD-PBE0": -0.69, "HISS": -0.45, "HSE06, relaxed": -0.28}, "formation_energy_eV": {"r²SCAN": 4.49, "HSE06": 4.12, "DD-PBE0": 3.83, "HISS": 4.19, "HSE06, relaxed": 4.05}, "of_which_the_images'_correction_in_r²SCAN_eV": 0.07, "to_add_for_a_free_energy_eV": {"note": "Those two gases can't be in equilibrium together. In H₂, water sets a far lower potential for O, which wasn't calculated."}}], "level_(+1/−1)_from_the_conduction_edge_eV": {"r²SCAN": 1.1, "HSE06": 0.92, "DD-PBE0": 0.63, "HISS": 0.69, "HSE06, relaxed": 0.87}, "stable_charge_at_the_conduction_edge,_before_any_hop": {"r²SCAN": "+1", "HSE06": "+1", "DD-PBE0": "+1", "HISS": "+1", "HSE06, relaxed": "+1"}, "those_methods_agree_on_it": true, "formation_energy_of_this_site's_vacancy_with_no_H,_before_any_settling_elsewhere,_by_charge_eV": {"+2": {"r²SCAN": 2.58, "HSE06": 2.83, "DD-PBE0": 3.45, "HISS": 4.04, "HSE06, relaxed": 2.87}, "0": {"r²SCAN": 2.97, "HSE06": 2.74, "DD-PBE0": 2.75, "HISS": 3.11, "HSE06, relaxed": 2.73}}, "energy_of_filling_it_from_H₂,_for_each_H,_with_electrons_at_the_conduction_edge_eV": {"from charge 0 to +1": {"r²SCAN": -0.68, "HSE06": -0.46, "DD-PBE0": -0.16, "HISS": -0.31, "HSE06, relaxed": -0.42}, "from charge +2 to +1": {"r²SCAN": -0.29, "HSE06": -0.55, "DD-PBE0": -0.87, "HISS": -1.23, "HSE06, relaxed": -0.56}}, "notes": ["At charge +1, the film doesn't go back once the defect is undone, but in r²SCAN stays 0.12 eV over where it began.", "At charge −1, in r²SCAN, HSE06 and relaxed HSE06, the highest filled level lies over the conduction edge or within 0.3 eV of it, so in a larger cell the band may take its electrons."], "note_on_the_runs": "A run of rough relaxations has up to four, with the time of all and the steps of the longest.", "run_times": ["rough r²SCAN relaxations of a search, in our DFT code, 48 runs (156 atoms): 89 to 2,071 s each on 4 vCPUs (AMD EPYC, Intel Xeon).", "relaxations with a learned potential, and not DFT, 2 runs (156 atoms): 6 to 8 s each on one shared H100.", "r²SCAN relaxation and single point, in our DFT code, 4 runs (156 atoms): 129 to 314 s each on 8 vCPUs (AMD EPYC, AMD EPYC 9755, Intel Xeon).", "single points in HSE06, DD-PBE0, HISS, with the search for lower states, in our DFT code, 2 runs (156 atoms): 35 to 40 s each on one H100.", "HSE06 relaxation and single point, in our DFT code, 2 runs (156 atoms): 20 to 25 s each on one H100.", "r²SCAN force constants by finite differences, in our DFT code, 3 runs (156 atoms): 177 to 319 s each on 8 vCPUs (AMD EPYC, AMD EPYC 9755).", "single points in HSE06, DD-PBE0, HISS, with the search for lower states, in our DFT code (156 atoms): 1,118 s on 16 vCPUs (Intel Xeon 6975P-C).", "HSE06 relaxation and single point, in our DFT code (156 atoms): 1,093 s on 16 vCPUs (Intel Xeon Platinum 8488C).", "the molecule O₂ in each method, in our DFT code (2 atoms): 65 s on one H200.", "the molecule H₂ in each method, in our DFT code (2 atoms): 80 s on one H200.", "rough r²SCAN relaxations of a search, in our DFT code (156 atoms): 37 s on 8 vCPUs (AMD EPYC).", "single points in r²SCAN, HSE06, DD-PBE0, HISS, with the search for lower states, in our DFT code (156 atoms): 104 s on one H100.", "single points in HSE06, with the search for lower states, in our DFT code (156 atoms): 34 s on one H100."]}